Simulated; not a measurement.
{"formula": "Na6(PO4)2·H2O", "space_group": "C2/c", "property": "orbital make-up of the electronic states", "method": {"name": "r²SCAN, with Löwdin's projections of the states", "program": "our DFT code", "known_error": "In our tests on 61 crystals, our DFT code and VASP agreed within 0.05 eV on a centre and 1 point on a share nine times in ten, but another choice of orbitals often changes a share by 10 to 60% of itself, and typically moves a centre by 0.1 eV, or by 0.3 for an early metal's d and 0.7 for a metal's p."}, "notes": ["Our DFT code projects the states on free atoms' orbitals, made orthogonal by Löwdin's method, and our own script averages over energy, so counts and shares are approximate.", "A shell's centre is the mean energy of the middle 80% of its filled states, over all its element's atoms, and its marks are the means around their 10% and 90% points. Its count includes its share of the bonds, so a formally empty shell has one too.", "What a shell has below the lowest energy that is counted, as in the 2s bands of N, O and F, is left out, so its count can be short.", "Energies are from the valence-band top, and states are counted down to −12 eV. A shell may have gaps between its marks, so its centre is a mean and needn't be a level. Weight in a distant band can pull a mark far out, and the centre too.", "The shares of the highest filled and the lowest empty state are means over any states that are degenerate with them. Those within 0.3 eV can differ, since a flatter band nearby can outweigh that state.", "The remaining notes are on the crystal's structure and ground state.", "The gap in r²SCAN is typically 20 to 30% too narrow, by our tests."], "caution": "Some of these results are doubtful; see the notes after them.", "structure": {"cell": {"a": 9.546, "b": 5.397, "c": 16.839, "beta": 102.96}, "sites": [["Na", "8f", -0.0008, 0.0951, 0.0984], ["Na", "8f", 0.1485, 0.3311, 0.7845], ["Na", "8f", 0.1839, 0.4731, 0.9519], ["H", "8f", 0.0834, 0.1522, 0.2718], ["P", "8f", 0.1576, 0.3868, 0.6131], ["O", "4e", 0, 0.0434, 0.25], ["O", "8f", 0.0314, 0.4774, 0.6488], ["O", "8f", 0.1014, 0.2332, 0.5349], ["O", "8f", 0.245, 0.3883, 0.0936], ["O", "8f", 0.2427, 0.2825, 0.3241]], "relaxed_in": "r²SCAN", "starting_structure": "a measured one from the Crystallography Open Database"}, "values": {"filled_shells": {"H 1s": {"electrons_per_atom": 0.4, "centre_eV": -7.09, "lower_mark_eV": -7.7, "upper_mark_eV": -4.1}, "P 3p": {"electrons_per_atom": 1.1, "centre_eV": -4.35, "lower_mark_eV": -4.8, "upper_mark_eV": -3.0}, "O 2p": {"electrons_per_atom": 5.1, "centre_eV": -2.2, "lower_mark_eV": -5.4, "upper_mark_eV": -0.1}}, "shares_within_0.3_eV_of_the_valence_band_top_percent": {"O 2p": 98, "the rest": 1}, "shares_within_0.3_eV_of_the_conduction_band_bottom_percent": {"H 1s": 2, "O 2p": 2, "the rest": 96}, "shares_of_the_highest_filled_state_percent": {"O 2p": 99, "the rest": 1}, "shares_of_the_lowest_empty_state_percent": {"H 1s": 2, "the rest": 98}}, "ground_state": {"method": "r²SCAN", "program": "our DFT code", "energy_above_hull_meV_per_atom": 0, "magnetic_order": "none"}, "notes_on_the_results": {"notes": ["The rest of the states lies in shells that aren't named, such as most elements' outer s, or in no orbital, as between the atoms. At the conduction-band bottom it is so large that the named shells are a poor description. Most metals' empty p shells aren't projected on, so their neighbours' counts and shares take in part of that weight."]}, "run_times": {"this_property": ["Our DFT code, r²SCAN single point with density of states (38 atoms, 6×6×6 k-mesh, 12×12×12 k-mesh for the density of states): 3.6 min on 16 vCPUs (AMD EPYC)."]}}